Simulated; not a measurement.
{"material": "amorphous WO₃", "defect": "Re in place of W", "method": "These results are calculated by density functional theory, in the hybrid HSE06 unless a key names another functional. The film is modelled by 6 periodic cells, with no surface, which were chosen from 7 for a low energy and a wide gap. First the learned potential PET-MAD-S 1.6 quenched them from the melt at about 70 K/ps, with springs to keep hot anions from pairing. r²SCAN then aged each by keeping whichever of over 100 local disturbances lowered it, and r²SCAN+rVV10 relaxed it to zero stress. Plain r²SCAN then relaxed its atoms once more. Each site is a random W atom of a cell. The film only relaxes about the defect, and isn't melted or annealed with it, so an impurity that was there during growth may be bonded otherwise. Our plane-wave PAW DFT code relaxed each charge at fixed volume and spin, first in r²SCAN (500 eV) from distorted starts and from the neighbouring charges' structures, and then in HSE06 (450 eV) from the best of those, at Γ. Spin–orbit coupling and zero-point motion are left out. Charged cells have Kumagai and Oba's correction, and vertical levels that of Gake et al., both in our own code, with the film's dielectric constants from perturbation theory in r²SCAN, at Γ in one to three of its cells. A carrier that is trapped away from the defect gets a point charge of its own, even in a neutral cell. Where such a neutral has one pair and no spin, the defect's point charge is shifted by the dipole of the ions' moves. With a distant carrier the correction is rough, and can be off by more than the error stated below.", "known_error": "In our tests, mostly on vacancies, H and main-group guests in oxides and nitrides, a site's thermodynamic level in HSE06 moved by 0.05 eV in VASP at the same structures (root mean square), by 0.2 in a cell four times as large, and by 0.2 with 60% more starts, which moved a mean of six sites by 0.1. Most hardly moved, and a few by 1 eV or more. Those starts moved HSE06's vertical levels by 0.4 eV, and formation energies in both HSE06 and r²SCAN by 0.2, apart from two sites in Si₃N₄. Where we compared them, HSE06's gaps of such cells lay from about 1.5 eV under measured ones (SiO₂ and AlN) to about 1 over (Nb₂O₅), so whether a level near an edge is in a real film's gap isn't settled.", "check_against_measurements": "In HSE06, eleven vertical levels in amorphous oxides were 0.9 eV from measured absorption, photoemission and detrapping energies (root mean square), which misses our bar of 0.6, though an absorption also has the attraction that these leave out. The error in a change was 1.2 eV, against 2.1 for predicting none. HSE06's thermodynamic levels in two silicate glasses failed against redox potentials in melts: under 80% of pairs were in order, and changes were worse than predicting none. A melt compensates each charge and these cells don't, and the errors follow the defect's charge, by about 1 eV for each unit.", "definitions": "A level is the Fermi level at which two relaxed charges are equal in energy, whatever barrier lies between them. A vertical level keeps the atoms of its first charge, and has no attraction between electron and hole. Each method's edges are its own highest filled and lowest empty levels of the same cell with nothing added. They can be tail states, and they and the film's own traps can lie on the miscoordinated atoms that a fast quench leaves. U is the level at which a charge gains an electron less that at which it loses one. It is given only at sites where every carrier is on or beside the defect, and the spin on the Re changes in both steps with no bond between anions made or broken, so its mean needn't be the difference of the mean levels. A carrier counts as spread if under about half of it lies in a sphere of 15 atoms' volume. So small a cell can't hold a shallow, hydrogen-like state. A state with no unpaired electron is spin-restricted. Each method has its own state of each charge, which is the lowest that it found before any correction, except that one with a spread carrier has to be 0.7 eV lower to count, and one with a carrier trapped elsewhere 0.5 eV. Charges that weren't tried can be lower, as the film itself can trap further carriers. A bond is any contact within 0.45 Å of the covalent radii's sum that no third atom bridges at over 80°. But two cations, or two anions, that have two N or O neighbours in common count as bonded only if they share a filled orbital near the gap. Formation energies have the Fermi level at the method's own valence edge, and exchange atoms with hcp Re and bcc W. They leave out what the glass itself gained, where undoing the defect shows a gain. If the Re held all the change, its formal valence would be the charge plus 6. An atom's spin or share is that in its Voronoi cell. Where a state lists contacts between the film's cations, two that have an N or O neighbour in common appear only if they share a filled orbital near the gap. A real bond can be missing from that list.", "charges_tried": ["+1", "0", "−1", "−2", "−3"], "site": "3 of 6", "place_angstrom": [10.3, 6.44, 6.01], "bonds_of_the_W_that_was_there_in_r2scan": "O at 1.68, O at 1.90, O at 1.92, O at 1.94, O at 1.96, O at 2.25 Å", "the_host_cells_atoms_by_number_of_bonds_in_r2scan": {"O": {"1": 17, "2": 60, "3": 4}, "W": {"5": 13, "6": 14}}, "structure_before_relaxing_made_from_the_r2scan_host": {"lattice_angstrom": [[13.076, 2.743, 0.456], [2.852, 10.944, 2.184], [0.395, 2.059, 14.539]], "positions_angstrom": {"O1": [8.55, 12.13, 15.22], "O2": [10.51, 5.98, 4.17], "O3": [5.85, 3.83, 6.12], "O4": [2.91, 10.72, 3.11], "O5": [12.76, 9.62, 3.88], "O6": [4.72, 9.64, 12.73], "O7": [7.08, 9.39, 11.33], "O8": [12.87, 6.83, 3.3], "O9": [10.05, 4.89, 6.62], "O10": [13.39, 7.77, 11.85], "O11": [3.62, 7.99, 7.64], "O12": [4.78, 4.95, 12.53], "O13": [14.14, 7.93, 5.31], "O14": [7.73, 2.81, 4.44], "O15": [4.32, 8.75, 2.22], "O16": [5.36, 11.27, 7.78], "O17": [4.28, 4.92, 7.91], "O18": [10.1, 7.51, 7.58], "O19": [7.68, 4.61, 8.01], "O20": [5.98, 8.4, 14.82], "O21": [10.49, 11.22, 4.57], "O22": [10.87, 10.92, 14.27], "O23": [13.02, 7.49, 15.55], "O24": [7.53, 10.27, 8.55], "O25": [6.2, 11.68, 1.29], "O26": [10.71, 8.49, 5.16], "O27": [15.04, 8.64, 7.47], "O28": [14.76, 5.8, 6.96], "O29": [2.77, 11.97, 0.78], "O30": [8.43, 6.86, 5.55], "O31": [8.42, 12.11, 6.99], "O32": [10.35, 10.4, 7.93], "O33": [9.4, 5.57, 13.91], "O34": [11.16, 7.65, 13.64], "O35": [6.84, 6.98, 10.2], "O36": [11.23, 9.99, 1.83], "O37": [4.05, 6.64, 10.38], "O38": [4.61, 10.13, 0.04], "O39": [5.66, 3.57, 2.86], "O40": [11.34, 9.56, 16.38], "O41": [10.44, 7.19, 16.1], "O42": [0.83, 9.67, 4.92], "O43": [7.0, 10.67, 13.68], "O44": [9.21, 9.17, 3.04], "O45": [5.45, 9.0, 9.21], "O46": [8.83, 9.38, 15.59], "O47": [13.3, 12.42, 14.07], "O48": [3.81, 6.3, 5.14], "O49": [15.44, 7.12, 3.03], "O50": [1.76, 12.27, 4.91], "O51": [2.87, 2.23, 1.25], "O52": [5.73, 6.54, 6.66], "O53": [5.84, 4.56, 9.98], "O54": [6.24, 2.3, 8.39], "O55": [7.56, 7.81, 7.87], "O56": [4.88, 6.03, 2.67], "O57": [3.48, 8.89, 4.68], "O58": [11.6, 9.11, 10.33], "O59": [13.94, 6.94, 9.09], "O60": [14.42, 9.64, 10.0], "O61": [1.92, 9.33, 0.82], "O62": [5.92, 7.24, 12.45], "O63": [7.08, 13.35, 13.02], "O64": [12.45, 8.51, 8.16], "O65": [5.74, 9.25, 6.57], "O66": [8.31, 8.07, 13.43], "O67": [9.14, 8.62, 9.79], "O68": [13.09, 9.58, 13.94], "O69": [2.41, 6.97, 3.1], "O70": [7.97, 9.53, 5.87], "O71": [7.37, 4.7, 1.19], "O72": [2.16, 5.14, 13.46], "O73": [14.06, 10.79, 16.21], "O74": [3.77, 3.1, 4.56], "O75": [3.19, 10.45, 9.34], "O76": [5.96, 7.81, 4.36], "O77": [6.43, 11.79, 5.38], "O78": [2.98, 10.42, 6.64], "O79": [14.33, 4.87, 4.31], "O80": [12.19, 6.49, 6.43], "O81": [4.96, 5.92, 14.9], "W82": [13.32, 8.36, 10.1], "W83": [6.05, 2.9, 4.58], "W84": [6.25, 8.97, 13.02], "W85": [6.11, 3.97, 8.11], "W86": [6.86, 12.35, 14.35], "W87": [5.43, 5.96, 11.06], "W88": [4.3, 7.65, 3.67], "W89": [3.29, 2.5, -0.5], "W90": [7.25, 8.71, 9.65], "W91": [13.79, 7.16, 7.08], "W92": [2.29, 10.52, 4.94], "W93": [5.59, 4.89, 1.45], "W94": [12.93, 7.74, 13.76], "W95": [9.77, 10.81, 15.77], "W96": [3.7, 6.34, 6.94], "W97": [1.13, 5.73, 3.07], "W98": [10.63, 8.91, 8.68], "W99": [15.82, 5.36, 3.66], "W100": [10.87, 9.71, 3.89], "W101": [6.96, 7.74, 6.19], "W102": [11.5, 5.9, 2.62], "W103": [9.32, 7.13, 14.56], "W104": [7.03, 10.77, 6.8], "W105": [12.69, 11.17, 15.01], "W106": [3.22, 10.26, 1.34], "W107": [4.17, 9.89, 8.09], "Re108": [10.3, 6.44, 6.01]}}, "gap_in_hse06_ev": 3.6, "gap_in_r2scan_ev": 2.44, "levels": [{"charges": "+1/0", "above_valence_edge_in_hse06_ev": 2.04, "below_conduction_edge_in_hse06_ev": 1.56, "above_valence_edge_in_r2scan_ev": 1.39}, {"charges": "0/−1", "above_valence_edge_in_hse06_ev": 2.81, "below_conduction_edge_in_hse06_ev": 0.79, "above_valence_edge_in_r2scan_ev": 1.99}, {"charges": "−1/−2", "above_valence_edge_in_hse06_ev": 3.41, "below_conduction_edge_in_hse06_ev": 0.19, "above_valence_edge_in_r2scan_ev": 2.5, "notes_on_hse06": ["Here a carrier lies mainly on the film's atoms beyond the defect's first neighbours at charge −2, in a trap that the film has anyway or that the defect made."]}, {"charges": "−2/−3", "above_valence_edge_in_hse06_ev": 3.58, "below_conduction_edge_in_hse06_ev": 0.01, "above_valence_edge_in_r2scan_ev": 2.73, "notes_on_hse06": ["Here a carrier lies mainly on the film's atoms beyond the defect's first neighbours at charge −2 and −3, in a trap that the film has anyway or that the defect made."]}], "vertical_levels": [{"from_charge": "+1", "to_charge": "0", "above_valence_edge_in_hse06_ev": 3.13, "below_conduction_edge_in_hse06_ev": 0.47}, {"from_charge": "0", "to_charge": "+1", "above_valence_edge_in_hse06_ev": 0.94, "below_conduction_edge_in_hse06_ev": 2.65}, {"from_charge": "0", "to_charge": "−1", "above_valence_edge_in_hse06_ev": 3.45, "below_conduction_edge_in_hse06_ev": 0.15}, {"from_charge": "−1", "to_charge": "0", "above_valence_edge_in_hse06_ev": 2.17, "below_conduction_edge_in_hse06_ev": 1.43}], "u_by_charge_in_hse06_ev": {"0": 0.77}, "states_in_hse06": [{"charge": "+1", "unpaired_electrons": 0, "lowest_of_the_charges_tried_at_fermi_levels": "below 2.04 eV", "formation_energy_in_r2scan_ev": 0.86, "correction_included_in_hse06_ev": 0.05, "bonds_of_the_added_Re": "O at 1.66, O at 1.78, O at 1.87, O at 1.90, O at 1.91, O at 2.16 Å", "unpaired_electrons_tried_in_either_method": [0], "starts": {"HSE06": 1, "r²SCAN": 8}, "largest_force_ev_per_angstrom": 0.018, "relaxed_positions_of_atoms_that_moved_over_0.15_angstrom": {"O4": [2.75, 10.67, 3.12], "O9": [9.99, 5.08, 6.7], "O14": [7.75, 2.77, 4.63], "O18": [10.1, 7.65, 7.45], "O19": [7.7, 4.46, 8.05], "O39": [5.82, 3.74, 3.0], "O40": [11.22, 9.53, 16.51], "O44": [9.17, 9.31, 3.03], "O46": [8.71, 9.49, 15.72], "O62": [6.11, 7.21, 12.48]}}, {"charge": "0", "unpaired_electrons": 1, "carriers": "on or beside the defect", "lowest_of_the_charges_tried_at_fermi_levels": "above 2.04 eV and below 2.81 eV", "formation_energy_in_r2scan_ev": 2.24, "bonds_of_the_added_Re": "O at 1.65, O at 1.88, O at 1.94, O at 1.96, O at 1.97, O at 2.06 Å", "atoms_with_most_spin": [{"atom": "Re108", "spin": 0.66}], "unpaired_electrons_tried_in_either_method": [1], "starts": {"HSE06": 1, "r²SCAN": 8}, "largest_force_ev_per_angstrom": 0.021, "relaxed_positions_of_atoms_that_moved_over_0.15_angstrom": {"O6": [4.63, 9.68, 12.58], "O9": [10.0, 5.19, 6.62], "O15": [4.16, 8.72, 2.14], "O18": [10.08, 7.84, 7.49], "O19": [7.77, 4.49, 8.07], "O21": [10.52, 11.22, 4.39], "O30": [8.41, 7.02, 5.48], "O32": [10.41, 10.62, 8.17], "O39": [5.76, 3.7, 2.91], "O46": [9.01, 9.32, 15.41], "O64": [12.45, 8.65, 8.27], "O66": [8.28, 8.01, 13.3], "O80": [12.14, 6.66, 6.51], "W84": [6.16, 9.02, 12.81], "W88": [3.98, 7.55, 3.52], "W90": [7.27, 8.5, 9.45], "W97": [0.94, 5.43, 3.13], "W98": [10.63, 9.07, 8.77], "W101": [6.81, 7.85, 5.84], "W102": [11.3, 5.78, 2.59], "Re108": [10.25, 6.71, 6.01]}}, {"charge": "−1", "unpaired_electrons": 0, "carriers": "on or beside the defect", "lowest_of_the_charges_tried_at_fermi_levels": "above 2.81 eV and below 3.41 eV", "formation_energy_in_r2scan_ev": 4.24, "correction_included_in_hse06_ev": 0.02, "bonds_of_the_added_Re": "O at 1.65, O at 1.92, O at 1.98, O at 1.98, O at 1.99, O at 2.11 Å", "other_minima": [{"uncorrected_energy_over_this_in_hse06_ev": 0.54, "unpaired_electrons": 2, "carriers": "some trapped elsewhere in the film"}], "unpaired_electrons_tried_in_either_method": [0, 2], "starts": {"HSE06": 2, "r²SCAN": 11}, "largest_force_ev_per_angstrom": 0.023, "relaxed_positions_of_atoms_that_moved_over_0.15_angstrom": {"O6": [4.64, 9.68, 12.6], "O9": [10.03, 5.11, 6.54], "O15": [4.17, 8.73, 2.16], "O18": [10.11, 7.83, 7.52], "O19": [7.77, 4.46, 8.06], "O21": [10.52, 11.22, 4.41], "O30": [8.37, 7.0, 5.5], "O32": [10.43, 10.6, 8.1], "O46": [9.0, 9.33, 15.43], "O59": [13.84, 6.99, 9.19], "O60": [14.4, 9.71, 10.14], "O64": [12.5, 8.73, 8.27], "O80": [12.16, 6.64, 6.56], "W84": [6.17, 9.02, 12.82], "W88": [4.0, 7.57, 3.55], "W90": [7.3, 8.53, 9.46], "W97": [0.96, 5.44, 3.13], "W98": [10.66, 9.06, 8.73], "W101": [6.82, 7.83, 5.86], "W102": [11.31, 5.8, 2.58], "Re108": [10.26, 6.65, 6.01]}}, {"charge": "−2", "unpaired_electrons": 1, "carriers": "some trapped elsewhere in the film", "lowest_of_the_charges_tried_at_fermi_levels": "above 3.41 eV and below 3.58 eV", "formation_energy_in_r2scan_ev": 6.73, "correction_included_in_hse06_ev": -0.01, "bonds_of_the_added_Re": "O at 1.65, O at 1.93, O at 1.97, O at 1.98, O at 1.99, O at 2.11 Å", "atoms_with_most_spin": [{"atom": "W106", "spin": 0.51, "from_the_added_atom_angstrom": 8.5, "bonds": "O at 1.67, O at 1.91, O at 1.93, O at 1.93, O at 2.02 Å"}, {"atom": "W94", "spin": 0.12, "from_the_added_atom_angstrom": 7.2, "bonds": "O at 1.78, O at 1.82, O at 1.83, O at 1.93, O at 1.95, O at 2.35 Å"}], "other_minima": [{"uncorrected_energy_over_this_in_hse06_ev": 0.07, "unpaired_electrons": 1}, {"uncorrected_energy_over_this_in_hse06_ev": 0.61, "unpaired_electrons": 3}, {"uncorrected_energy_over_this_in_hse06_ev": 0.7, "unpaired_electrons": 3}], "unpaired_electrons_tried_in_either_method": [1, 3], "starts": {"HSE06": 5, "r²SCAN": 13}, "largest_force_ev_per_angstrom": 0.032, "relaxed_positions_of_atoms_that_moved_over_0.15_angstrom": {"O4": [2.73, 10.64, 3.1], "O9": [10.04, 5.11, 6.56], "O15": [4.18, 8.68, 2.16], "O18": [10.12, 7.82, 7.54], "O19": [7.77, 4.49, 8.07], "O21": [10.49, 11.23, 4.41], "O25": [6.35, 11.65, 1.35], "O28": [14.69, 5.81, 7.12], "O32": [10.42, 10.6, 8.08], "O46": [9.0, 9.31, 15.44], "O47": [13.42, 12.32, 14.04], "O59": [13.83, 7.01, 9.22], "O60": [14.4, 9.74, 10.15], "O61": [1.84, 9.32, 0.63], "O64": [12.5, 8.73, 8.28], "O80": [12.17, 6.64, 6.57], "W82": [13.28, 8.48, 10.19], "W84": [6.19, 9.04, 12.84], "W88": [4.0, 7.56, 3.57], "W90": [7.28, 8.55, 9.45], "W97": [0.94, 5.46, 3.15], "W98": [10.64, 9.07, 8.73], "W101": [6.83, 7.81, 5.86], "W102": [11.32, 5.79, 2.59], "W105": [12.79, 11.07, 14.96], "W106": [3.11, 10.16, 1.3], "Re108": [10.27, 6.65, 6.01]}}, {"charge": "−3", "unpaired_electrons": 2, "carriers": "some trapped elsewhere in the film", "lowest_of_the_charges_tried_at_fermi_levels": "above 3.58 eV", "formation_energy_in_r2scan_ev": 9.46, "correction_included_in_hse06_ev": 0.04, "bonds_of_the_added_Re": "O at 1.65, O at 1.93, O at 1.97, O at 1.98, O at 1.99, O at 2.10 Å", "atoms_with_most_spin": [{"atom": "W89", "spin": 0.59, "from_the_added_atom_angstrom": 8.7, "bonds": "O at 1.73, O at 1.88, O at 1.89, O at 1.96, O at 2.03 Å"}, {"atom": "W106", "spin": 0.48, "from_the_added_atom_angstrom": 8.5, "bonds": "O at 1.67, O at 1.91, O at 1.92, O at 1.92, O at 2.02 Å"}, {"atom": "W94", "spin": 0.14, "from_the_added_atom_angstrom": 7.2, "bonds": "O at 1.78, O at 1.83, O at 1.84, O at 1.93, O at 1.96, O at 2.31 Å"}], "other_minima": [{"uncorrected_energy_over_this_in_hse06_ev": 0.12, "unpaired_electrons": 2}, {"uncorrected_energy_over_this_in_hse06_ev": 0.22, "unpaired_electrons": 0}, {"uncorrected_energy_over_this_in_hse06_ev": 0.63, "unpaired_electrons": 4}], "unpaired_electrons_tried_in_either_method": [0, 2, 4], "starts": {"HSE06": 7, "r²SCAN": 16}, "largest_force_ev_per_angstrom": 0.045, "relaxed_positions_of_atoms_that_moved_over_0.15_angstrom": {"O1": [8.6, 12.04, 15.1], "O4": [2.77, 10.67, 3.13], "O6": [4.65, 9.74, 12.63], "O9": [10.07, 5.09, 6.53], "O18": [10.12, 7.79, 7.54], "O19": [7.79, 4.47, 7.99], "O21": [10.48, 11.22, 4.39], "O25": [6.4, 11.63, 1.3], "O32": [10.42, 10.58, 8.07], "O39": [5.9, 3.71, 2.92], "O46": [9.02, 9.31, 15.41], "O47": [13.43, 12.34, 14.05], "O59": [13.84, 7.0, 9.2], "O60": [14.41, 9.73, 10.13], "O61": [1.82, 9.34, 0.69], "O64": [12.5, 8.72, 8.27], "O66": [8.31, 8.03, 13.29], "O74": [3.88, 3.1, 4.4], "O80": [12.18, 6.63, 6.55], "W84": [6.19, 9.1, 12.86], "W88": [4.0, 7.56, 3.58], "W90": [7.29, 8.53, 9.49], "W97": [0.94, 5.45, 3.14], "W101": [6.83, 7.8, 5.89], "W102": [11.31, 5.79, 2.57], "W105": [12.79, 11.08, 14.96], "Re108": [10.27, 6.64, 6.0]}}]}